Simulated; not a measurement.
{"material": "Cmcm TiSi₂(010) on R3m NiS(02-21)", "family": "joints between two conductors", "design": {"substrate": "NiS", "film": "TiSi2 Cmcm", "fit": 1}, "method": "One abrupt interface between two stoichiometric slabs in vacuum, at 0 K, with the film strained to the substrate. Indices are on the axes of each space group's standard setting. Each crystal was relaxed beforehand in r²SCAN+rVV10 in VASP. The learned potential PET-MAD ranked its faces and endings, and with D3 chose the arrangement, and but for magnetic metals and some other magnets set the film's thinning and inner displacements and each slab's far face, which DFT holds as they are. r²SCAN+rVV10 in our DFT code (PAW, 480 eV, dipole correction) relaxed up to 6 Å on each side of the interface, and the same atoms of each slab alone, for up to three pairs of endings. The values are those of the pair with the highest work of separation less the cost of its two cuts, which is the potential's less what the bare slabs gain in DFT.", "check_against_measurements": {"summary": "The works were compared with published values for 30 pairs. The 6 pairs of solid elements, whose values rest on estimated surface energies, were 0.27 J/m² off (root mean square), but the 24 of a metal on a carbide, nitride or boride, mostly measured as liquid drops and then raised by 28% (the median by which the solid metals' calculated surface energies exceed their liquids' measured surface tensions), were 1.3 J/m² too high on average, and their differences hardly beat predicting none (1.15 against 1.26 J/m²). The work functions of 41 faces, nearly all of elements, were 0.31 eV off, and 0.11 eV too low on average. Works between other compounds, and the distance, are unchecked. About a fifth of the library was added after this comparison: most of its magnets, ordered alloys and semimetals, every crystal of over 24 atoms, and those with Pr, Nd or a noble gas.", "properties": {"work of separation": {"bar": "missed, with an error in a change of 1.18 J/m², against a bar of 0.45 and 1.44 for predicting no change", "least_change_taken_as_resolved": "1.45 J/m²"}, "contact potential": {"bar": "missed, with an error in a change of 0.41 eV, against a bar of 0.30 and 0.82 for predicting no change", "least_change_taken_as_resolved": "0.45 eV"}}}, "warnings": ["Nothing tests how far the two crystals would react in time, or whether this interface could be grown. Other faces, endings or oxygen contents can give very different values."], "substrate": {"formula": "NiS", "space_group": "R3m", "lattice_lengths_A": [9.471, 9.471, 3.118], "face": "(02-21)", "cells_in_the_ending": 1, "outer_planes_before_relaxing": "Ni, S₂ at 0.9 Å, Ni₂ at 1.2 Å, S at 1.7 Å", "on_the_relaxed_bare_face": "each element's outermost atom lies at a depth of 0.0 Å for S and 0.6 Å for Ni", "bare_work_function_eV": 5.33}, "film": {"formula": "TiSi2", "space_group": "Cmcm", "lattice_lengths_A": [3.522, 13.501, 3.563], "face": "(010)", "cells_in_the_ending": 1, "outer_planes_before_relaxing": "Ti, Si at 0.6 Å, Si at 2.2 Å, Ti at 2.8 Å", "on_the_relaxed_bare_face": "each element's outermost atom lies at a depth of 0.0 Å for Si and 0.6 Å for Ti", "note": "The lattice lengths are the unstrained crystal's, and the bare levels the strained film's.", "bare_work_function_eV": 4.13}, "fit": "8 cells of TiSi₂(010) on 3 of NiS(02-21), with [100] along [01-1-4], in 97.6 Å² and 186 atoms; the film is strained by −0.3% and −2.5% in the plane and +1.0% along its normal", "values": {"work_of_separation_J_per_m2": 2.99, "shortest_distance_across_A": 2.19, "contact_potential_eV": -1.2}, "standard_errors": {}, "definitions": {"work_of_separation_J_per_m2": "The energy to part the interface into two relaxed slabs, with the film still strained.", "shortest_distance_across_A": "The shortest distance between an atom of the substrate and one of the film.", "contact_potential_eV": "The film's work function less the substrate's, on the bare faces that join."}, "search": ["the learned potential PET-MAD, with D3's dispersion, relaxed 30 placings of 3 pairs of endings, and has a work of separation of 3.32 J/m² for this one", "NiS ends, before relaxing and in one cell of its face, in Ni, S₂ at 0.9 Å, Ni₂ at 1.2 Å, S at 1.7 Å", "TiSi₂ ends, before relaxing and in one cell of its face, in Ti, Si at 0.6 Å, Si at 2.2 Å, Ti at 2.8 Å"], "other_endings": ["in the same DFT with TiSi₂ ending in Si, Ti at 0.6 Å, Si₂ at 2.6 Å, which ranks 0.83 J/m² behind: contact potential −1.06 eV and work of separation 2.03 J/m², with a bare work function of 4.28 eV for TiSi₂ and Si–Ni nearest across (its joined cell's furthest atom, of Ni, moved 0.62 Å)"], "bonding": "shortest distance across 2.19 Å (Si–Ni, the film's atom first); contacts within 1.17 times their covalent radii and 0.7 Å of both atoms' shortest: Si–Ni 6.1 per nm² at 2.19–2.45 Å, Ti–S 10.2 per nm² at 2.30–3.05 Å, Ti–Ni 16.4 per nm² at 2.58–3.01 Å", "structure": {"cell_A": [[4.033, 5.561, 0.0], [-13.517, 5.561, 0.0], [0.0, 0.0, 38.4]], "symbols": "S Ni Ni S S Ni S Ni Ni S S Ni S Ni Ni S S Ni S Ni Ni S S Ni S Ni Ni S S Ni S Ni Ni S S Ni S Ni Ni S S Ni S Ni Ni S S Ni S Ni Ni S S Ni S Ni Ni S S Ni S Ni Ni S S Ni S Ni Ni S S Ni S Ni Ni S S Ni S Ni Ni S S Ni S Ni Ni S S Ni Si Si Ti Si Si Ti Si Si Ti Si Si Ti Si Si Ti Si Si Ti Si Si Ti Si Si Ti Si Si Ti Si Si Ti Si Si Ti Si Si Ti Si Si Ti Si Si Ti Si Si Ti Si Si Ti Si Si Ti Si Si Ti Si Si Ti Si Si Ti Si Si Ti Si Si Ti Si Si Ti Si Si Ti Si Si Ti Si Si Ti Si Si Ti Si Si Ti Si Si Ti Si Si Ti Si Si Ti Si Si Ti", "substrate_atoms": 90, "positions_from_the_learned_potential_A": [[-6.0, 7.85, 7.07], [-7.96, 7.28, 7.69], [-5.94, 5.82, 7.7], [-8.8, 9.3, 7.63], [-3.76, 5.65, 7.62], [-5.03, 9.19, 8.52], [-7.04, 6.43, 9.49], [-3.25, 5.75, 9.84], [-8.86, 9.82, 9.84], [-4.1, 7.8, 10.18], [-6.64, 9.65, 10.18], [-6.14, 7.67, 11.1], [-8.11, 4.95, 11.83], [-10.16, 4.25, 12.36], [-4.11, 8.35, 12.36], [-5.17, 6.29, 12.66], [-7.75, 8.16, 12.66], [-7.23, 6.18, 13.55], [-5.16, 9.02, 14.34], [-7.23, 8.34, 14.83], [-5.18, 6.84, 14.79], [-8.02, 10.42, 15.08], [-2.96, 6.64, 14.97], [-8.31, 4.72, 15.96], [-6.44, 7.57, 16.9], [-2.34, 6.85, 18.16], [-12.12, 5.35, 18.23], [-7.33, 3.24, 17.5], [-9.97, 5.18, 17.57], [-5.32, 8.77, 18.3], [-11.85, 7.85, 7.07], [-0.29, 1.72, 7.69], [-11.79, 5.82, 7.7], [-1.13, 3.74, 7.63], [-9.61, 5.65, 7.62], [-10.88, 9.19, 8.52], [0.63, 0.87, 9.49], [-9.1, 5.75, 9.84], [-1.19, 4.26, 9.84], [-9.95, 7.8, 10.18], [1.03, 4.09, 10.18], [-11.99, 7.67, 11.1], [-9.92, 10.51, 11.83], [1.54, 4.25, 12.36], [-9.96, 8.35, 12.36], [-11.02, 6.29, 12.66], [-0.08, 2.6, 12.66], [-13.06, 6.17, 13.54], [2.47, 3.45, 14.42], [0.39, 2.76, 14.82], [-11.02, 6.84, 14.79], [-0.4, 4.8, 15.2], [-8.85, 6.73, 15.19], [-9.96, 10.25, 15.97], [-12.2, 7.38, 17.28], [-8.45, 6.87, 17.49], [-0.45, 5.37, 17.38], [-9.31, 9.06, 17.8], [1.59, 5.79, 18.08], [2.01, 3.73, 17.79], [-4.19, 2.29, 7.07], [-2.11, 7.28, 7.69], [-0.09, 5.82, 7.7], [-6.98, 3.74, 7.63], [2.09, 5.65, 7.62], [-3.21, 3.63, 8.52], [-1.19, 6.43, 9.49], [2.6, 5.75, 9.84], [-7.04, 4.26, 9.84], [-2.28, 2.24, 10.18], [-4.82, 4.09, 10.18], [-4.32, 2.11, 11.1], [-2.26, 4.95, 11.83], [-4.31, 4.25, 12.36], [-2.29, 2.78, 12.36], [0.68, 6.29, 12.66], [-5.93, 2.6, 12.66], [-1.37, 6.17, 13.49], [-3.36, 3.44, 14.37], [-5.43, 2.72, 14.84], [0.64, 6.81, 14.86], [-6.26, 4.82, 15.12], [-1.17, 1.08, 15.21], [-2.46, 4.8, 16.05], [-4.64, 2.0, 16.92], [-0.75, 1.37, 17.37], [-6.28, 5.34, 17.36], [-1.65, 3.42, 17.66], [-4.08, 5.51, 17.49], [-3.84, 3.52, 18.26], [-8.2, 4.52, 31.33], [-3.74, 7.65, 31.31], [-5.18, 8.69, 29.28], [-6.77, 3.48, 28.75], [-6.19, 7.3, 27.15], [-3.74, 7.65, 26.51], [-5.18, 8.69, 24.56], [-6.77, 3.49, 24.51], [-8.22, 4.51, 22.56], [-3.74, 7.64, 21.94], [-5.24, 8.66, 20.47], [-4.71, 6.21, 19.64], [-5.33, 2.44, 31.33], [-0.87, 5.57, 31.31], [-2.31, 6.61, 29.28], [0.14, 6.96, 28.75], [-3.31, 5.22, 27.15], [-0.87, 5.56, 26.51], [-2.3, 6.61, 24.54], [0.14, 6.96, 24.51], [-5.33, 2.47, 22.54], [-0.86, 5.57, 21.93], [-2.29, 6.66, 20.38], [-1.83, 4.2, 19.85], [1.58, 5.91, 31.33], [2.01, 3.48, 31.31], [0.57, 4.52, 29.28], [3.02, 4.87, 28.75], [-0.44, 3.13, 27.15], [2.01, 3.48, 26.51], [0.57, 4.53, 24.56], [3.02, 4.86, 24.52], [1.58, 5.9, 22.57], [1.99, 3.46, 21.96], [0.58, 4.47, 20.37], [0.98, 2.07, 19.71], [-9.06, 9.39, 31.33], [-8.63, 6.96, 31.31], [-10.07, 8.0, 29.28], [-7.63, 8.35, 28.75], [-11.08, 6.61, 27.15], [-8.63, 6.95, 26.51], [-10.06, 7.99, 24.55], [-7.63, 8.35, 24.51], [-9.08, 9.36, 22.55], [-8.52, 6.9, 21.72], [-10.13, 7.97, 20.38], [-9.65, 5.55, 19.82], [-6.19, 7.3, 31.33], [-5.76, 4.87, 31.31], [-7.2, 5.91, 29.28], [-4.75, 6.26, 28.75], [-8.2, 4.52, 27.15], [-5.76, 4.87, 26.51], [-7.19, 5.92, 24.54], [-4.75, 6.26, 24.51], [-6.18, 7.31, 22.56], [-5.87, 4.96, 21.69], [-7.23, 6.0, 19.4], [-6.85, 3.54, 19.74], [-3.31, 5.22, 31.33], [-2.88, 2.79, 31.31], [-4.32, 3.83, 29.28], [-1.88, 4.18, 28.75], [-5.33, 2.44, 27.15], [-2.88, 2.78, 26.51], [-4.33, 3.83, 24.54], [-1.88, 4.18, 24.52], [-3.35, 5.21, 22.53], [-2.87, 2.77, 21.97], [-4.31, 3.77, 20.42], [0.18, 6.86, 19.76], [-0.44, 3.13, 31.33], [-0.01, 0.7, 31.31], [-1.45, 1.74, 29.28], [1.0, 2.09, 28.75], [1.58, 5.91, 27.15], [-0.01, 0.7, 26.51], [-1.44, 1.74, 24.56], [1.01, 2.09, 24.52], [-0.44, 3.13, 22.58], [0.0, 0.71, 21.99], [-1.42, 1.77, 20.41], [3.05, 4.88, 19.81], [-11.08, 6.61, 31.33], [-6.62, 9.74, 31.31], [-12.09, 5.22, 29.28], [-9.64, 5.57, 28.75], [-9.06, 9.39, 27.15], [-6.62, 9.74, 26.51], [-12.09, 5.22, 24.56], [-9.63, 5.56, 24.52], [-11.05, 6.61, 22.57], [-6.64, 9.74, 21.99], [-12.07, 5.27, 20.47], [-7.73, 8.44, 19.66]], "relaxed_positions_A": [[-6.0, 7.85, 7.07], [-7.96, 7.28, 7.69], [-5.94, 5.82, 7.7], [-8.8, 9.3, 7.63], [-3.76, 5.65, 7.62], [-5.03, 9.19, 8.52], [-7.04, 6.43, 9.49], [-3.25, 5.75, 9.84], [-8.86, 9.82, 9.84], [-4.1, 7.8, 10.18], [-6.64, 9.65, 10.18], [-6.14, 7.67, 11.1], [-8.11, 4.95, 11.83], [-10.16, 4.25, 12.36], [-4.11, 8.35, 12.36], [-5.17, 6.29, 12.66], [-7.75, 8.16, 12.66], [-7.24, 6.16, 13.55], [-5.15, 9.01, 14.36], [-7.23, 8.32, 14.84], [-5.19, 6.82, 14.8], [-8.06, 10.38, 15.04], [-2.96, 6.59, 14.97], [-8.31, 4.71, 15.99], [-6.43, 7.58, 16.9], [-2.33, 6.84, 18.13], [-12.14, 5.39, 18.16], [-7.29, 3.24, 17.52], [-10.0, 5.18, 17.56], [-5.29, 8.77, 18.28], [-11.85, 7.85, 7.07], [-0.29, 1.72, 7.69], [-11.79, 5.82, 7.7], [-1.13, 3.74, 7.63], [-9.61, 5.65, 7.62], [-10.88, 9.19, 8.52], [0.63, 0.87, 9.49], [-9.1, 5.75, 9.84], [-1.19, 4.26, 9.84], [-9.95, 7.8, 10.18], [1.03, 4.09, 10.18], [-11.99, 7.67, 11.1], [-9.92, 10.51, 11.83], [1.54, 4.25, 12.36], [-9.96, 8.35, 12.36], [-11.02, 6.29, 12.66], [-0.08, 2.6, 12.66], [-13.08, 6.16, 13.51], [2.49, 3.43, 14.43], [0.4, 2.7, 14.87], [-11.08, 6.8, 14.85], [-0.43, 4.77, 15.2], [-8.86, 6.71, 15.2], [-9.98, 10.21, 15.98], [-12.19, 7.41, 17.03], [-8.45, 6.85, 17.48], [-0.5, 5.32, 17.37], [-9.3, 9.06, 17.8], [1.59, 5.75, 18.11], [2.04, 3.67, 17.78], [-4.19, 2.29, 7.07], [-2.11, 7.28, 7.69], [-0.09, 5.82, 7.7], [-6.98, 3.74, 7.63], [2.09, 5.65, 7.62], [-3.21, 3.63, 8.52], [-1.19, 6.43, 9.49], [2.6, 5.75, 9.84], [-7.04, 4.26, 9.84], [-2.28, 2.24, 10.18], [-4.82, 4.09, 10.18], [-4.32, 2.11, 11.1], [-2.26, 4.95, 11.83], [-4.31, 4.25, 12.36], [-2.29, 2.78, 12.36], [0.68, 6.29, 12.66], [-5.93, 2.6, 12.66], [-1.37, 6.15, 13.48], [-3.36, 3.44, 14.4], [-5.44, 2.69, 14.85], [0.62, 6.81, 14.88], [-6.27, 4.8, 15.13], [-1.2, 1.03, 15.19], [-2.48, 4.73, 16.07], [-4.6, 1.96, 16.88], [-0.72, 1.28, 17.34], [-6.28, 5.36, 17.35], [-1.59, 3.36, 17.71], [-4.07, 5.49, 17.52], [-3.79, 3.46, 18.22], [-8.21, 4.53, 31.4], [-3.75, 7.66, 31.37], [-5.19, 8.7, 29.35], [-6.78, 3.49, 28.82], [-6.2, 7.31, 27.21], [-3.75, 7.66, 26.57], [-5.19, 8.7, 24.6], [-6.78, 3.5, 24.56], [-8.22, 4.51, 22.61], [-3.75, 7.65, 21.95], [-5.24, 8.68, 20.47], [-4.72, 6.24, 19.64], [-5.34, 2.45, 31.4], [-0.88, 5.58, 31.37], [-2.31, 6.62, 29.35], [0.13, 6.96, 28.82], [-3.32, 5.23, 27.21], [-0.88, 5.57, 26.57], [-2.32, 6.62, 24.59], [0.13, 6.97, 24.57], [-5.34, 2.48, 22.57], [-0.87, 5.58, 21.96], [-2.3, 6.66, 20.39], [-1.85, 4.21, 19.87], [1.57, 5.92, 31.4], [2.0, 3.49, 31.37], [0.56, 4.53, 29.35], [3.01, 4.88, 28.82], [-0.45, 3.14, 27.21], [2.0, 3.49, 26.57], [0.56, 4.53, 24.61], [3.01, 4.87, 24.57], [1.57, 5.91, 22.6], [1.98, 3.46, 21.96], [0.56, 4.47, 20.39], [0.96, 2.1, 19.7], [-9.07, 9.4, 31.4], [-8.64, 6.97, 31.37], [-10.08, 8.01, 29.35], [-7.64, 8.35, 28.82], [-11.09, 6.62, 27.21], [-8.64, 6.96, 26.57], [-10.07, 8.0, 24.6], [-7.64, 8.35, 24.57], [-9.08, 9.37, 22.57], [-8.52, 6.9, 21.72], [-10.13, 7.97, 20.39], [-9.65, 5.54, 19.81], [-6.19, 7.31, 31.4], [-5.77, 4.88, 31.37], [-7.21, 5.92, 29.35], [-4.76, 6.27, 28.82], [-8.21, 4.53, 27.21], [-5.77, 4.88, 26.57], [-7.2, 5.92, 24.59], [-4.76, 6.27, 24.56], [-6.19, 7.33, 22.62], [-5.87, 4.97, 21.71], [-7.23, 6.01, 19.43], [-6.86, 3.53, 19.76], [-3.32, 5.23, 31.4], [-2.89, 2.8, 31.37], [-4.33, 3.84, 29.35], [-1.89, 4.18, 28.82], [-5.34, 2.45, 27.21], [-2.89, 2.79, 26.57], [-4.35, 3.85, 24.59], [-1.9, 4.19, 24.57], [-3.36, 5.23, 22.57], [-2.9, 2.79, 21.98], [-4.33, 3.77, 20.41], [0.16, 6.88, 19.77], [-0.44, 3.14, 31.4], [-0.02, 0.71, 31.37], [-1.46, 1.75, 29.35], [0.99, 2.1, 28.82], [1.57, 5.92, 27.21], [-0.02, 0.71, 26.57], [-1.46, 1.75, 24.61], [1.0, 2.1, 24.58], [-0.45, 3.15, 22.62], [0.0, 0.72, 22.0], [-1.42, 1.77, 20.44], [3.04, 4.88, 19.83], [-11.09, 6.62, 31.4], [-6.63, 9.75, 31.37], [-12.1, 5.23, 29.35], [-9.65, 5.57, 28.82], [-9.07, 9.4, 27.21], [-6.63, 9.74, 26.57], [-12.09, 5.22, 24.6], [-9.64, 5.57, 24.57], [-11.05, 6.62, 22.6], [-6.64, 9.74, 21.98], [-12.08, 5.29, 20.44], [-7.71, 8.46, 19.64]], "largest_force_eV_per_A": 0.077}, "run_times": ["structure search with the learned potential PET-MAD and D3 (186 atoms): 447 s on 16 vCPUs (AMD EPYC).", "r²SCAN+rVV10 relaxation of a slab in our DFT code, 5 runs (90 to 186 atoms): 107 to 1,034 s each on 16 vCPUs (AMD EPYC, Intel Xeon).", "r²SCAN+rVV10 single point of a slab in our DFT code, 5 runs (90 to 186 atoms): 102 to 374 s each on 16 vCPUs (AMD EPYC, Intel Xeon)."]}